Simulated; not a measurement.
{"formula": "BaTi4(PO4)6", "space_group": "R-3", "property": "refractive index and optical absorption", "method": {"name": "r²SCAN by independent particles, moved to HSE06's gap, without excitons, local fields, phonons or spin–orbit coupling", "program": "dft", "known_error": "In our tests on 54 crystals with direct gaps over 1.2 eV, it missed the refractive index measured below the gap by 3% on average, while Abbe numbers were about a quarter too high, and absorption near the edge was often only half the measured."}, "notes": ["The onsets share the error of HSE06's gap. In our tests on 35 oxides of early transition metals to which it gave over 4 eV, HSE06's gap was always wider than the measured one, mostly an edge of absorption, by 1.0 eV on average.", "Coordinates of k are in the reciprocal axes of the conventional cell.", "The remaining notes are on the crystal's structure and ground state.", "In a wide-gap oxide of Ti, V, Nb, Ta, Mo or W, the gap in r²SCAN is typically 0 to 15% below the measured edge of absorption, by our tests."], "values": {"refractive_index_at_long_wavelengths": 1.82, "electronic_permittivity": 3.32, "refractive_index_at_589_nm": 1.87, "refractive_index_at_589_nm_by_polarisation": {"across c": 1.86, "along c": 1.88}, "birefringence_at_long_wavelengths": 0.022, "birefringence_at_589_nm": 0.022, "abbe_number": 24, "onset_of_direct_absorption_at_1_per_μm_eV": 4.68, "onset_above_band_gap_eV": 0.02, "onset_of_direct_absorption_at_10_per_μm_eV": 4.8, "direct_absorption_at_589_nm_per_μm": 0, "efficiency_of_an_ideal_solar_cell_0.5_μm_thick_by_direct_absorption_percent": 0.0}, "structure": {"cell": {"a": 8.296, "c": 23.272}, "sites": [["Ba", "3a", 0, 0, 0], ["Ti", "6c", 0, 0, 0.151], ["Ti", "6c", 0, 0, 0.3521], ["P", "18f", 0.0002, 0.2829, 0.7488], ["O", "18f", 0.0092, 0.1894, 0.0954], ["O", "18f", 0.0324, 0.8304, 0.1961], ["O", "18f", 0.0669, 0.2157, 0.3971], ["O", "18f", 0.0797, 0.2203, 0.6997]], "relaxed_in": "r²SCAN", "starting_structure": "a calculated one from the Materials Cloud three-dimensional crystals database, as copied in the data set Massive Atomic Diversity"}, "ground_state": {"method": "r²SCAN", "program": "dft", "energy_above_hull_meV_per_atom": 0, "magnetic_order": "none"}, "notes_on_the_results": {"notes": ["Every transition is moved up by 1.30 eV, which makes the least direct gap 4.68 eV, as in HSE06. The band gap in HSE06 is 4.65 eV, and without phonons nothing is absorbed between the two.", "The transition across r²SCAN's least direct gap, at a point near k = (0.32, −0.29, 0.82), is weak: its Kane energy 2|p|²/m is 0.01 eV, as a mean over polarisations (0.01 across c and 0.02 along c). No transition at that point up to 3.0 eV higher has a mean Kane energy of 1 eV.", "Up to 12 eV, the mean ε₂, smoothed, has peaks of 5.5 at 5.3 eV, 2.1 at 7.2 eV, 1.7 at 9.1 eV and 1.6 at 10.2 eV."]}, "run_times": {"this_property": ["HSE06 single point with band energies (35 atoms, 16 k-points, bands at 3 k-points): 2.5 min on 16 vCPUs (AMD EPYC).", "r²SCAN single point with independent-particle optics, 2 runs (35 atoms, 50 k-points): 13 s (1 k-point for the optics, 79 empty bands) and 3.0 min (126 empty bands) on 16 vCPUs (AMD EPYC).", "Together these used 92 vCPU-minutes."]}}